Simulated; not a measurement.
{"property": "capture of carriers at a defect's level", "host": "crystalline InGaZnO₄, with Ga and Zn ordered in rows", "formula": "InGaZnO4", "space_group": "P2/m", "defect": "N on a site of O next to Zn on a site of Ga", "symbol": "N_O–Zn_Ga", "level": "(+2/+1)", "lies_on": "site 1 of O's 4 kinds (2 Ga and 2 Zn at a mean 1.99 Å in the crystal)", "method": "Every value is calculated by DFT, and not measured, in our plane-wave PAW DFT code. Each is under its method's name: the screened hybrid HSE06; DD-r²SCAN, which is r²SCAN with a share of 1/ε∞ = 0.247 of unscreened exact exchange; the middle-range hybrid HISS; or plain r²SCAN, whose gap is too narrow. The cell has 168 sites, on r²SCAN's lattice, with one mean-value k-point and smooth cutoffs centred on 510 eV (HSE06 and HISS) and 540 eV (DD-r²SCAN and r²SCAN). Each charge's start came from a search of many sites, shapes and spins in r²SCAN and HSE06, on an earlier build. HSE06 relaxed those starts. To find two states that a downhill path joins, one charge's structure is then given the other charge and relaxed. Each method relaxed both states at those spins, and followed each along the line through the minima, with closed shells kept unpolarised. Lower electronic states were searched for at both minima's structures, and not at the other points. The points take a looser SCF tolerance than the default, which moved a test's energy by under 0.2 meV. Where the carrier leaves its orbital on the defect, the difference of the two curves is extended as a straight line. Levels have Kumagai and Oba's correction (Phys. Rev. B 89, 195205), and count from that method's own band edges. The ions beyond the cell are added, as a second vibration that a point charge displaces, to the relaxation energies, Huang–Rhys factors, light, barriers and cross-sections. Cross-sections follow Alkauskas, Yan and Van de Walle (Phys. Rev. B 90, 075202), on each method's anharmonic curves. All take HSE06's electron–phonon coupling with the bands within 26 meV of the edge, uncorrected for the cell's charge, and a point charge's Sommerfeld factor at HSE06's harmonic mean mass. That analysis is by our own code. There is no spin–orbit coupling, dispersion term, vibrational entropy or narrowing of the gap by vibrations.", "lab_check": {"result": "This kind missed most of the marks that were set before it was compared with measurements. Only its levels passed. The figures are HSE06's, mostly for Si, Ge and GaN, and no gate oxide or silicon nitride was checked.", "levels": "Passed in HSE06 and DD-r²SCAN, and missed in the other two. 55 of 57 were found, and missed by 0.13 eV on average (10% of the gap), and by up to 0.67. DD-r²SCAN's missed by 0.13, HISS's by 0.18 and r²SCAN's by 0.28. Differences within a host missed by 0.14 eV, which is 90% of their mean size, though those over 0.2 eV had the right sign in 93% of pairs. The only three in oxides (Ga₂O₃ and ZnO) were all about 0.4 eV too shallow (34 to 71% of their depth). HSE06's gaps of GaN and AlN are 8% too narrow, and the other hybrids' 5 to 16% too wide. Oxides' gaps may be further off.", "relaxation_energies": "Missed. 20 were too large by 0.17 eV on average (53% of the measured mean), as an offset and not a factor, and the other hybrids' were larger still. In GaN about 0.07 eV of that comes from how the measured ones are defined. Changes within a host were good to 28%, and those over 0.1 eV had the right sign in 96% of pairs. Ten phonon energies were 37% too low, largely as they leave out the ions beyond the cell.", "light": "Missed. All 16 energies were too low, by 0.45 eV on average (17%; DD-r²SCAN's missed by 12% and HISS's by 11%) and by up to 1.3 in ZnO, though changes over 0.2 eV within a host all had the right sign. Ten widths in GaN were within 11% on average, but their order was unreliable.", "cross_sections": "Missed badly. 30 of 44 got a value. The 16 that release under three times their relaxation energy were off by a median factor of 10, and by up to 10⁵. The other 14 were off by a median factor of about 6,000, and by up to 10¹⁰ or more, nearly all too low, as were all 7 at attractive centres.", "barriers": "Missed. The cross-sections' own had a value for only 11, which missed by 0.02 eV on average, or as much as their size. Of the 16 classical barriers on the curves, 8 were under 0.1 eV, and the rest were 0.12 to 2.3 eV. So a high barrier or a small cross-section here doesn't show that the real capture is slow."}, "known_error": "A random sample, of 69 levels of 25 defects, was repeated in HSE06 in a cell about twice as large, at one k-point. In gaps over 2 eV the levels moved by 0.3% of the gap on average, the relaxation energies by 1.5% of their mean and the barriers by 5% of theirs. In narrower gaps those were 1.3%, 7% and 27%, the last mostly in a few cases. Cross-sections typically moved under twofold, but at worst by over 10⁵ (in Ge). By the later, fuller set of those repeats, about one in nine distances between the minima, and one in seven Huang–Rhys factors, moved by 10% or more. Searching 26 crossings in all coordinates changed their barriers by about 20% of their mean, and lowered 5 by over 0.1 eV. In a small cell, VASP's HSE06 repeated 172 sums of the two relaxation energies to 0.3% of their mean in the wider gaps, and to 0.5% in the narrower. In one more it ended in another electronic state, and was 55% higher. A barrier that rests on an extended curve is rough. Searching 61 defects again, with three times the random moves, found a lower state at 7 of their 183 stable charges (4%).", "definitions": "Q is the mass-weighted distance along the straight line from the higher charge's minimum (x = 0) to the lower's (x = 1). A charge's relaxation energy is its energy at the other's structure above its own minimum. Its phonon energy is from the cell's curvature along Q about that minimum, and its Huang–Rhys factor counts the phonons in its relaxation. A barrier on the curves is the least classical energy at which the two states meet, with the carrier at its band's edge. Tunnelling or a crossing off the line can make a real activation energy far lower, and a repulsive centre's field adds to it. Marcus's is (released − λ)²/4λ, for the mean relaxation energy λ, where the two are within twofold. A capture is inverted if it releases more than the final charge's relaxation energy. Light's energies are vertical ones, between the level and that band's edge. They're given where they lie in the gap and both charges keep the carrier on the defect, and don't show that it glows. A width is at half height, for a Gaussian. It takes one vibration along the line for all those in the cell, and so is narrower than they would give wherever soft and stiff ones both take part. A cross-section is for direct capture by many phonons alone, into one final structure, and is the coefficient over √(3kT/m), with the density-of-states mass. It leaves out capture through excited or hydrogen-like states, other vibrations, Auger capture and light, so a real one can be far larger. The carrier is taken to be in its band, though many oxides trap holes by themselves. A host's atom between the sites, with an empty site beside it, has sometimes just swung aside by about 1 Å, with its bonds whole. A small v is a vacancy.", "notes_with_values_in_HSE06_unless_they_name_another_method": ["Some of these results are doubtful; see the notes after them."], "band_gap_eV": {"HSE06": 3.02, "DD-r²SCAN": 4.08, "HISS": 4.04, "r²SCAN": 1.79}, "level_above_valence_band_eV": {"HSE06": 1.88, "DD-r²SCAN": 2.49, "HISS": 2.43, "r²SCAN": 0.93}, "distance_between_the_minima_u½Å": {"HSE06": 3.33, "DD-r²SCAN": 3.35, "HISS": 3.38, "r²SCAN": 3.27}, "longest_move_of_an_atom_Å": {"HSE06": 0.21, "DD-r²SCAN": 0.21, "HISS": 0.21, "r²SCAN": 0.2}, "part_of_each_relaxation_energy_from_ions_beyond_the_cell_eV": 0.26, "states": [{"charge": 2, "net_spin_μB": 2, "structure_in_HSE06": "One O lies between the sites, with 1 N at 1.25 Å, 1 Zn at 2.18 Å, 1 In at 2.37 Å and 2 O at 2.77 to 2.78 Å. One Zn lies 0.62 Å from a 5-fold site of Ga, with 4 O at 1.86 to 2.18 Å and 1 N at 2.26 Å. One N lies 0.67 Å from a 4-fold site of O, with 1 O at 1.25 Å and 3 Zn at 2.18 to 2.26 Å. A 4-fold site of O is empty, 1.08 Å from the O, 2.38 Å from the Zn and 2.30 Å from the N.", "relaxation_energy_eV": {"HSE06": 1.32, "DD-r²SCAN": 1.42, "HISS": 1.49, "r²SCAN": 1.06}, "phonon_energy_meV": {"HSE06": 30, "DD-r²SCAN": 31, "HISS": 31, "r²SCAN": 28}, "Huang_Rhys_factor": {"HSE06": 39.0, "DD-r²SCAN": 41.0, "HISS": 43.0, "r²SCAN": 32.0}}, {"charge": 1, "net_spin_μB": 1, "structure_in_HSE06": "One O lies between the sites, with 1 N at 1.38 Å, 1 Zn at 2.02 Å and 1 In at 2.21 Å. One Zn lies 0.41 Å from a 5-fold site of Ga, with 4 O at 1.91 to 2.02 Å and 1 N at 2.18 Å. One N lies 0.62 Å from a 4-fold site of O, with 1 O at 1.38 Å and 3 Zn at 1.99 to 2.18 Å. A 4-fold site of O is empty, 1.06 Å from the O, 2.24 Å from the Zn and 2.42 Å from the N.", "relaxation_is_a_rough_one_from_an_extended_curve_in": "r²SCAN", "relaxation_energy_eV": {"HSE06": 1.44, "DD-r²SCAN": 1.55, "HISS": 1.61, "r²SCAN": 1.23}, "phonon_energy_meV": {"HSE06": 31, "DD-r²SCAN": 32, "HISS": 32, "r²SCAN": 28}, "Huang_Rhys_factor": {"HSE06": 42.0, "DD-r²SCAN": 44.0, "HISS": 46.0, "r²SCAN": 38.0}}], "electron_capture": {"reaction": "N_O–Zn_Ga(+2) + e⁻ → N_O–Zn_Ga(+1)", "centre": "attractive", "energy_released_eV": {"HSE06": 1.14, "DD-r²SCAN": 1.59, "HISS": 1.61, "r²SCAN": 0.86}, "barrier_rests_on_an_extended_curve_in": "r²SCAN", "barrier_on_the_curves_eV": {"HSE06": 0.02, "DD-r²SCAN": 0.0, "HISS": 0.0, "r²SCAN": 0.03}, "Marcus's_barrier_eV": {"HSE06": 0.01, "DD-r²SCAN": 0.0, "HISS": 0.0, "r²SCAN": 0.02}, "absorbed_light_that_frees_the_carrier_eV": {"HSE06": 2.46, "DD-r²SCAN": 3.01, "HISS": 3.1}, "doubts_on_the_cross_section": "The coupling along the line is very weak, as it is where symmetry forbids it, so other vibrations, or a band just past the edge, may carry the capture. An attractive centre often captures much faster through its hydrogen-like states.", "direct_multiphonon_cross_section_at_300_K_cm²": {"HSE06": 9.4e-17, "DD-r²SCAN": 1.9e-16, "HISS": 1.8e-16, "r²SCAN": 6e-17}, "its_range_among_the_hybrids_in_decades": 0.3, "in_HSE06": {"coupling_eV_per_u½Å": 0.0011, "coupling_taken_at": "N_O–Zn_Ga(+1)", "Sommerfeld_factor_at_300_K": 14.0, "coefficient_at_300_K_cm³_per_s": 2.2e-09, "cross_section_cm²": {"150 K": 1.8e-16, "450 K": 6.1e-17}, "its_activation_energy_near_300_K_eV": -0.03}}, "hole_capture": {"reaction": "N_O–Zn_Ga(+1) + h⁺ → N_O–Zn_Ga(+2)", "centre": "repulsive", "energy_released_eV": {"HSE06": 1.88, "DD-r²SCAN": 2.49, "HISS": 2.43, "r²SCAN": 0.93}, "barrier_on_the_curves_eV": {"HSE06": 0.08, "r²SCAN": 0.01}, "Marcus's_barrier_eV": {"HSE06": 0.04, "DD-r²SCAN": 0.17, "HISS": 0.12, "r²SCAN": 0.01}, "emitted_light_eV": {"HSE06": 0.56, "DD-r²SCAN": 1.07, "HISS": 0.94}, "its_width_at_0_K_eV": {"DD-r²SCAN": 0.51, "HISS": 0.53}, "absorbed_light_that_frees_the_carrier_eV": {"DD-r²SCAN": 4.04, "HISS": 4.04}, "doubts_on_the_cross_section": "With the coupling at N_O–Zn_Ga(+1) instead, HSE06 gives 2.6e-20 cm².", "direct_multiphonon_cross_section_at_300_K_cm²": {"HSE06": 2.2e-21, "DD-r²SCAN": 1.5e-23, "HISS": 1.1e-22, "r²SCAN": 1.5e-20}, "its_range_among_the_hybrids_in_decades": 2.2, "in_HSE06": {"coupling_eV_per_u½Å": 0.0009, "coupling_taken_at": "N_O–Zn_Ga(+2)", "Sommerfeld_factor_at_300_K": 0.00055, "coefficient_at_300_K_cm³_per_s": 1.8e-14, "cross_section_cm²": {"150 K": 1.2e-22, "450 K": 9.6e-21}, "its_activation_energy_near_300_K_eV": 0.1}}, "agreement_between_methods": {"the_level_lies": {"in the gap's upper half": "HSE06, DD-r²SCAN, HISS and r²SCAN"}, "the_lower_barrier_on_the_curves_is": {"the electron's": "HSE06, DD-r²SCAN and HISS", "neither, within 0.05 eV or both too high": "r²SCAN"}, "the_electron's_capture_is": {"not inverted": "HSE06 and r²SCAN", "inverted": "DD-r²SCAN and HISS"}, "the_hole's_capture_is": {"inverted": "HSE06, DD-r²SCAN and HISS", "not inverted": "r²SCAN"}, "range_of_λ_among_the_hybrids_as_percent_of_its_mean": 12}, "atoms_in_HSE06": {"orbital_that_takes_the_carrier": "By Löwdin's projections at x = 0.5 and one k-point, which can make like atoms differ, it has 50% on N1 (mostly p) and 29% on O1 (mostly p), and 1% on the half of the atoms that is furthest from the defect.", "bonds_and_near_distances_that_change_most_Å_from_+2_to_+1": ["Zn3–N1 2.191 → 1.990", "Zn2–N1 2.180 → 1.986", "O1–Zn1 2.175 → 2.016", "In1–O1 2.368 → 2.210", "O8–Ga1 2.352 → 2.199", "O1–N1 1.246 → 1.383"], "columns": "atom | place at x = 0, in Å from the defect's middle | move to x = 1, in Å | moments at x = 0 and 1, in μB | Bader charges likewise", "nearest_atoms": ["O1 | -0.31 -0.18 -0.51 | 0.00 -0.01 -0.04 | 0.60 0.21 | -0.65 -0.83", "Zn1 | 0.86 0.50 1.19 | -0.16 -0.10 -0.11 | 0.05 0.05 | 1.33 1.35", "N1 | -0.99 -0.57 0.46 | -0.12 -0.07 0.02 | 1.02 0.57 | -0.16 -0.55", "O2 | 0.46 2.31 1.02 | -0.01 -0.02 0.04 | 0.00 0.00 | -1.32 -1.32", "O3 | 2.23 -0.76 1.04 | -0.01 0.00 0.04 | 0.00 0.00 | -1.32 -1.32", "O4 | 0.39 0.22 3.08 | -0.02 -0.02 -0.04 | 0.02 0.03 | -1.32 -1.32", "Zn2 | -2.97 0.32 0.64 | 0.12 -0.02 -0.01 | 0.07 0.03 | 1.35 1.32", "Zn3 | -1.22 -2.74 0.65 | 0.05 0.12 -0.01 | 0.07 0.03 | 1.35 1.32", "In1 | -1.39 -0.80 -2.52 | 0.03 0.02 0.12 | 0.03 0.02 | 1.98 1.99", "In2 | 2.22 -0.78 -2.44 | -0.03 0.00 0.04 | 0.00 0.00 | 1.95 1.94", "In3 | 0.44 2.33 -2.46 | -0.02 -0.03 0.04 | 0.00 0.00 | 1.95 1.94", "O5 | -1.31 -2.64 -1.32 | 0.01 -0.06 -0.04 | 0.03 0.01 | -1.30 -1.30", "O6 | -2.94 0.20 -1.34 | -0.05 0.04 -0.04 | 0.03 0.01 | -1.29 -1.30", "O7 | 0.45 -1.58 -3.21 | -0.01 0.00 -0.02 | 0.01 0.00 | -1.29 -1.29", "O8 | -1.30 -0.75 -5.49 | 0.01 0.01 -0.11 | 0.00 0.00 | -1.35 -1.34", "Ga1 | -1.26 -0.72 -7.84 | 0.00 0.00 0.04 | 0.00 0.00 | 1.99 1.99"]}, "curves_in_HSE06": {"columns": "x | Q in u½Å | the cell's energy in eV above its own minimum, of N_O–Zn_Ga(+2) | of N_O–Zn_Ga(+1). Brackets mark a point that the curve leaves out, as one charge's electrons are changing their state there or before it, and a dash one that wasn't obtained.", "points": ["-1.37 | -4.57 | 2.621 | –", "-1.03 | -3.44 | 1.419 | –", "-0.70 | -2.32 | 0.616 | –", "-0.35 | -1.18 | 0.152 | (1.566)", "0.00 | 0.00 | 0.000 | 1.179", "0.25 | 0.83 | 0.072 | 0.678", "0.50 | 1.66 | 0.278 | 0.304", "0.75 | 2.50 | 0.609 | 0.077", "1.00 | 3.33 | 1.054 | 0.000", "1.34 | 4.45 | 1.819 | 0.145", "1.68 | 5.60 | (2.750) | 0.609", "2.03 | 6.75 | – | 1.412", "2.38 | 7.92 | – | 2.615"]}, "host_crystal": {"primitive_cell_Å": ["6.6346 0.0248 0.0275", "-1.6479 2.8543 0.0000", "1.6985 0.9806 8.6074"], "supercell_matrix": [[-2, -3, 1], [0, 3, -1], [-1, -3, -1]], "nearest_image_Å": 13.2, "means_over_directions_in_r²SCAN": {"optical_permittivity": 4.05, "static_permittivity": 11.9, "mean_longitudinal_optical_phonon_meV": 70}, "masses_of_one_band_and_valley_in_HSE06": {"electron": {"density_of_states": 0.25, "harmonic_mean": 0.25}, "hole": {"density_of_states": 2.1, "harmonic_mean": 1.7}}}, "notes_on_the_results": {"notes_with_values_in_HSE06_unless_they_name_another_method": ["This N_O–Zn_Ga(+1) lies 0.24 eV above the lowest that was found at that charge, and so is metastable. The level between the two charges' lowest states is at 1.64 eV from the valence band's edge.", "N_O–Zn_Ga(+1) is never the lowest charge (a negative U), by at least 0.06 eV: +2 and -1 are equal at 1.57 eV from the valence band's edge, though their lowest states and its own aren't all on one kind of site."]}, "run_times": ["HSE06 relaxation and search for lower electronic states in our DFT code, 4 runs (168 atoms): 28 to 52 s each on one H100.", "HSE06 in our DFT code: both charges' relaxations, the points of both curves, and the searches for lower electronic states (168 atoms): 264 s on one H100.", "HSE06 relaxation of the perfect supercell, and band edges in the primitive cell, in our DFT code (168 atoms): 20 s on one H200.", "HSE06 electron–phonon couplings with the band edges in our DFT code (168 atoms): 206 s on one H100.", "DD-r²SCAN in our DFT code: both charges' relaxations, the points of both curves, and the searches for lower electronic states (168 atoms): 329 s on one H100.", "DD-r²SCAN relaxation of the perfect supercell, and band edges in the primitive cell, in our DFT code (168 atoms): 27 s on one H200.", "HISS in our DFT code: both charges' relaxations, the points of both curves, and the searches for lower electronic states (168 atoms): 329 s on one H100.", "HISS relaxation of the perfect supercell, and band edges in the primitive cell, in our DFT code (168 atoms): 41 s on one H200.", "r²SCAN in our DFT code: both charges' relaxations, the points of both curves, and the searches for lower electronic states (168 atoms): 1,631 s on 32 vCPUs (AMD EPYC 9755).", "r²SCAN relaxation of the perfect supercell, and band edges in the primitive cell, in our DFT code (168 atoms): 18 s on 32 vCPUs (AMD EPYC)."]}